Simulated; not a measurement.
{"material": "amorphous Al₀.₉Tm₀.₁O₁.₅ on GaN", "family": "amorphous insulators on GaN and silicon carbide", "design": {"channel": "GaN", "host": "Al", "guest": "Tm", "share": 0.1, "nitrogen": 0}, "what": "one cell of amorphous Al₀.₉Tm₀.₁O₁.₅", "formula": "Al43Tm5O72", "method": "Quenched from the melt with the learned potential PET-MAD, which also gave the vibrations, and relaxed with its cell in r²SCAN (our DFT code). The gap with vibrations is from one snapshot, so its difference from the gap at rest is noisy. A gap is at Γ. It passes over one filled level for every 20 anions, and up to as many empty ones that are spread over fewer than ten atoms. Our DFT code is version 0.2.0, and VASP is version 6.6.1, in our patched build r10. PET-MAD gives forces in two ways, as the gradient of its energy and by a quicker direct prediction, which needn't agree with it. This cell was quenched with the gradient, and the glasses in the method's own check against measurements with the direct forces. The optical permittivity is from r²SCAN in VASP.", "check_against_measurements": {"summary": "Barriers for holes were compared with 18 photoemission values from three groups, mostly of simple oxides on GaN. A change of insulator within one group's values was 0.63 eV off, against 1.03 eV for predicting no change, but among the metal oxides alone it was hardly better than predicting no change. Barriers for electrons failed the same check (1.6 eV off, no better than no change), and oxynitrides, the interface's own dipole and the other properties are unchecked.", "properties": {"barrier for holes": {"bar": "missed, with an error in a change of 0.63 eV, where 0.5 was allowed and predicting no change gives 1.03", "least_change_taken_as_resolved": "0.65 eV"}}, "failed": {"barrier for electrons": "an error in a change of 1.63 eV, against a bar of 0.50 and 1.60 for predicting no change"}}, "known_limit": "Against 12 measured cases on GaN and SiC, ten of this method's conduction edges were within about 0.8 eV, as often high as low. MgO's was about 3 eV too low, and that of an oxide of Al and Ti 1.5 eV too high. So a change in the barrier for electrons between insulators was no better than predicting none. Where our DFT code holds a lanthanide's 4f shell in the core, it uses pslibrary's PAW files with an added f projector. That projector was set by agreement with VASP, so a repeat in VASP isn't wholly independent.", "caveats": ["The learned potential treated Tm as Lu. DFT has Tm with its 4f shell in the core, so the edges leave out any 4f levels.", "By our own rule, a cell is partly crystallised if its cations' strongest Bragg peak is over half a perfect crystal's. Glassy ones have 0.15 to 0.4 of it, and some lie between.", "The hybrid's gaps of these glasses can miss those of real films by about 2 eV either way. Silica's is 9.9 eV against a measured 8.9 (Afanas'ev and Stesmans, 2000), and MgO's barriers on GaN are 2.3 eV for holes and 0.1 for electrons, against a measured 1.2 and 2.8 (Supardan and colleagues, 2019)."], "quench_ps": 13.8, "partly_crystallised": false, "density_g_cm3": 3.849, "optical_permittivity_zz": 2.868, "gap_ev": {"r2scan": 4.224, "hse06": 5.29, "dielectric_dependent_pbe0": 7.015, "dielectric_dependent_pbe0_with_vibrations": 6.875}, "cations": {"Al": {"anions_around": 4.488, "median_bond_angstrom": 1.809}, "Tm": {"anions_around": 7.0, "median_bond_angstrom": 2.313}}, "largest_force_left_ev_angstrom": 0.025, "structure_from_learned_potential": {"lattice_angstrom": [[11.101, 0.0, 0.0], [0.0, 11.101, 0.0], [0.0, 0.0, 11.101]], "sites_fractional": [["O", 0.6369, 0.3857, 0.0389], ["O", 0.8607, 0.7594, 0.6488], ["O", 0.0911, 0.3237, 0.8818], ["O", 0.9844, 0.8002, 0.8914], ["Al", 0.3707, 0.6375, 0.9794], ["O", 0.4418, 0.3646, 0.7223], ["Al", 0.8845, 0.6745, 0.8987], ["O", 0.0206, 0.5931, 0.5687], ["Al", 0.5111, 0.2027, 0.6977], ["O", 0.2092, 0.0831, 0.2268], ["O", 0.9644, 0.5716, 0.8137], ["O", 0.2534, 0.6646, 0.8656], ["Al", 0.906, 0.9378, 0.8984], ["O", 0.0748, 0.7006, 0.0905], ["Al", 0.6197, 0.299, 0.1754], ["O", 0.252, 0.1927, 0.4494], ["Al", 0.0616, 0.1698, 0.9184], ["Al", 0.4841, 0.1559, 0.9657], ["Al", 0.3513, 0.3799, 0.121], ["Al", 0.6623, 0.3692, 0.4641], ["Al", 0.3014, 0.0285, 0.862], ["O", 0.8171, 0.6278, 0.4766], ["Al", 0.9759, 0.4198, 0.8444], ["Al", 0.9738, 0.6226, 0.4065], ["O", 0.81, 0.1844, 0.9314], ["Al", 0.375, 0.9591, 0.6031], ["Al", 0.1183, 0.2023, 0.1994], ["O", 0.7232, 0.7796, 0.3452], ["Al", 0.0493, 0.8757, 0.329], ["O", 0.0039, 0.9417, 0.6282], ["O", 0.1132, 0.5875, 0.3156], ["Al", 0.7425, 0.1051, 0.8101], ["O", 0.6912, 0.4326, 0.7937], ["O", 0.5647, 0.1503, 0.1143], ["O", 0.317, 0.5251, 0.0804], ["O", 0.5053, 0.0533, 0.6181], ["Al", 0.7289, 0.6168, 0.3305], ["Al", 0.4114, 0.8642, 0.0685], ["O", 0.4696, 0.3646, 0.2296], ["O", 0.2737, 0.5804, 0.6148], ["O", 0.8463, 0.9711, 0.0328], ["O", 0.42, 0.9985, 0.9739], ["Al", 0.5442, 0.483, 0.7734], ["Al", 0.7362, 0.8073, 0.7354], ["O", 0.7666, 0.9449, 0.8072], ["O", 0.7776, 0.15, 0.6671], ["O", 0.1924, 0.8304, 0.2875], ["O", 0.8271, 0.6658, 0.0438], ["O", 0.8703, 0.4042, 0.9611], ["O", 0.3253, 0.942, 0.4501], ["O", 0.4976, 0.7408, 0.0173], ["Al", 0.9338, 0.349, 0.0951], ["Al", 0.7773, 0.7867, 0.4985], ["O", 0.7362, 0.6851, 0.8328], ["O", 0.5833, 0.2689, 0.5624], ["O", 0.385, 0.4127, 0.4483], ["O", 0.3982, 0.1541, 0.808], ["O", 0.9254, 0.8442, 0.2342], ["O", 0.8038, 0.3865, 0.5287], ["Tm", 0.6534, 0.0968, 0.4871], ["Al", 0.9284, 0.7007, 0.1576], ["Al", 0.3598, 0.8186, 0.3384], ["Tm", 0.8354, 0.5351, 0.6528], ["O", 0.8473, 0.1663, 0.4599], ["Al", 0.5177, 0.0528, 0.2416], ["O", 0.2573, 0.0123, 0.6975], ["Al", 0.1004, 0.4259, 0.2864], ["O", 0.5071, 0.567, 0.6398], ["O", 0.0683, 0.0128, 0.4063], ["O", 0.6284, 0.515, 0.4197], ["O", 0.8516, 0.0698, 0.242], ["O", 0.433, 0.9164, 0.2177], ["O", 0.2138, 0.3649, 0.6475], ["O", 0.6451, 0.7951, 0.6048], ["Tm", 0.639, 0.6019, 0.0209], ["O", 0.1957, 0.9058, 0.8823], ["Al", 0.507, 0.7183, 0.5811], ["Al", 0.849, 0.1154, 0.0863], ["Al", 0.3657, 0.2791, 0.3565], ["Al", 0.9519, 0.0449, 0.5166], ["O", 0.2377, 0.3264, 0.2341], ["O", 0.6447, 0.0031, 0.3179], ["O", 0.1099, 0.4011, 0.4511], ["Al", 0.7878, 0.9267, 0.3002], ["Al", 0.1447, 0.2669, 0.5354], ["O", 0.4819, 0.5493, 0.8975], ["Al", 0.8465, 0.2163, 0.3088], ["O", 0.0067, 0.0454, 0.8375], ["Al", 0.226, 0.0493, 0.3788], ["O", 0.0037, 0.776, 0.4435], ["O", 0.8069, 0.2689, 0.1523], ["O", 0.4621, 0.73, 0.4343], ["Al", 0.8757, 0.2602, 0.6001], ["Al", 0.1992, 0.6889, 0.1994], ["O", 0.9294, 0.3689, 0.7063], ["Al", 0.7282, 0.3333, 0.9188], ["O", 0.0041, 0.2727, 0.2904], ["O", 0.0487, 0.4381, 0.1373], ["Tm", 0.47, 0.5541, 0.3171], ["O", 0.6259, 0.5927, 0.2068], ["O", 0.4556, 0.1501, 0.3464], ["Tm", 0.2814, 0.3067, 0.8412], ["O", 0.3446, 0.6778, 0.2589], ["Al", 0.15, 0.7707, 0.9566], ["O", 0.2123, 0.1421, 0.9247], ["O", 0.8216, 0.9429, 0.4689], ["O", 0.6058, 0.188, 0.8437], ["Al", 0.3819, 0.457, 0.5994], ["O", 0.2789, 0.7724, 0.0597], ["Al", 0.1434, 0.4973, 0.5743], ["Al", 0.1161, 0.9442, 0.7412], ["O", 0.144, 0.7866, 0.6839], ["O", 0.3899, 0.2859, 0.0019], ["O", 0.883, 0.5961, 0.2714], ["Al", 0.0119, 0.7779, 0.6016], ["O", 0.024, 0.183, 0.5861], ["O", 0.3967, 0.8039, 0.6645], ["O", 0.6848, 0.2769, 0.3314], ["O", 0.0097, 0.19, 0.0707], ["Al", 0.2738, 0.7083, 0.7142]]}, "structure_after_r2scan": {"lattice_angstrom": [[11.092, -0.076, 0.148], [-0.076, 11.014, 0.129], [0.148, 0.129, 11.153]], "sites_fractional": [["O", 0.6385, 0.389, 0.0397], ["O", 0.86, 0.757, 0.6484], ["O", 0.0905, 0.323, 0.8778], ["O", 0.9835, 0.8007, 0.8919], ["Al", 0.3738, 0.6397, 0.9783], ["O", 0.4426, 0.3657, 0.7225], ["Al", 0.8868, 0.6709, 0.8972], ["O", 0.0215, 0.5903, 0.5656], ["Al", 0.5114, 0.2006, 0.6983], ["O", 0.2111, 0.0871, 0.2248], ["O", 0.9661, 0.5722, 0.8079], ["O", 0.254, 0.6629, 0.8678], ["Al", 0.9014, 0.9354, 0.9041], ["O", 0.0754, 0.7032, 0.0927], ["Al", 0.6236, 0.2987, 0.1764], ["O", 0.2524, 0.1903, 0.4491], ["Al", 0.0606, 0.1678, 0.9181], ["Al", 0.4837, 0.1548, 0.9676], ["Al", 0.3582, 0.3782, 0.1223], ["Al", 0.6638, 0.3695, 0.4636], ["Al", 0.2994, 0.0287, 0.8615], ["O", 0.8151, 0.6265, 0.4785], ["Al", 0.9775, 0.4187, 0.8383], ["Al", 0.9719, 0.6214, 0.4068], ["O", 0.8063, 0.1859, 0.9318], ["Al", 0.3698, 0.9601, 0.6022], ["Al", 0.1187, 0.2047, 0.1967], ["O", 0.7232, 0.7799, 0.349], ["Al", 0.0469, 0.8789, 0.3266], ["O", 0.004, 0.9408, 0.6283], ["O", 0.1097, 0.5876, 0.3132], ["Al", 0.7403, 0.1044, 0.8128], ["O", 0.6903, 0.4328, 0.7929], ["O", 0.5661, 0.1501, 0.1145], ["O", 0.3302, 0.5261, 0.0856], ["O", 0.5018, 0.0516, 0.6193], ["Al", 0.7281, 0.6177, 0.3318], ["Al", 0.4131, 0.865, 0.0696], ["O", 0.4734, 0.3626, 0.2307], ["O", 0.274, 0.5798, 0.6154], ["O", 0.8385, 0.9715, 0.037], ["O", 0.4178, 0.999, 0.9732], ["Al", 0.5438, 0.4844, 0.7719], ["Al", 0.7362, 0.8067, 0.737], ["O", 0.7657, 0.9426, 0.8121], ["O", 0.7736, 0.1469, 0.6675], ["O", 0.191, 0.8355, 0.2862], ["O", 0.8308, 0.6619, 0.0439], ["O", 0.8729, 0.4067, 0.9592], ["O", 0.3213, 0.9408, 0.4508], ["O", 0.4997, 0.7438, 0.0163], ["Al", 0.9382, 0.3518, 0.0913], ["Al", 0.7788, 0.7854, 0.4998], ["O", 0.7378, 0.6833, 0.8371], ["O", 0.5823, 0.268, 0.5623], ["O", 0.3863, 0.4121, 0.4486], ["O", 0.3952, 0.1557, 0.8073], ["O", 0.9258, 0.8452, 0.2329], ["O", 0.8035, 0.387, 0.5284], ["Tm", 0.6506, 0.0956, 0.4859], ["Al", 0.9271, 0.7017, 0.1571], ["Al", 0.3582, 0.8189, 0.3411], ["Tm", 0.8336, 0.5332, 0.6534], ["O", 0.8469, 0.1668, 0.4597], ["Al", 0.5187, 0.0517, 0.2432], ["O", 0.2537, 0.0148, 0.697], ["Al", 0.1029, 0.4253, 0.2844], ["O", 0.5079, 0.5686, 0.638], ["O", 0.0663, 0.0147, 0.4036], ["O", 0.6263, 0.5139, 0.4173], ["O", 0.8535, 0.0716, 0.2425], ["O", 0.4333, 0.9161, 0.2175], ["O", 0.2155, 0.3628, 0.6449], ["O", 0.6455, 0.795, 0.6082], ["Tm", 0.6392, 0.6042, 0.0194], ["O", 0.1947, 0.9041, 0.8817], ["Al", 0.5062, 0.7214, 0.5795], ["Al", 0.8468, 0.117, 0.0872], ["Al", 0.3693, 0.2785, 0.3581], ["Al", 0.9513, 0.0448, 0.5167], ["O", 0.241, 0.3282, 0.2361], ["O", 0.6442, 0.0021, 0.3182], ["O", 0.1125, 0.3995, 0.4497], ["Al", 0.7877, 0.9274, 0.3005], ["Al", 0.1466, 0.2649, 0.5361], ["O", 0.4834, 0.5533, 0.8942], ["Al", 0.8482, 0.2174, 0.3087], ["O", 0.005, 0.0438, 0.8398], ["Al", 0.2252, 0.0492, 0.3762], ["O", 0.0016, 0.7764, 0.4428], ["O", 0.8079, 0.2716, 0.1516], ["O", 0.4627, 0.7323, 0.4336], ["Al", 0.8739, 0.259, 0.5987], ["Al", 0.198, 0.6945, 0.2018], ["O", 0.9251, 0.3651, 0.7066], ["Al", 0.7302, 0.3368, 0.9198], ["O", 0.0049, 0.2745, 0.2889], ["O", 0.058, 0.4351, 0.1327], ["Tm", 0.4699, 0.5561, 0.3136], ["O", 0.6292, 0.5996, 0.2064], ["O", 0.4578, 0.1481, 0.3483], ["Tm", 0.2828, 0.3079, 0.8437], ["O", 0.3395, 0.6789, 0.265], ["Al", 0.1523, 0.7686, 0.9586], ["O", 0.2103, 0.1409, 0.9266], ["O", 0.8216, 0.9431, 0.4682], ["O", 0.6026, 0.1841, 0.8444], ["Al", 0.3829, 0.4561, 0.5987], ["O", 0.2809, 0.7712, 0.0598], ["Al", 0.1456, 0.4964, 0.5694], ["Al", 0.1123, 0.9416, 0.7432], ["O", 0.1413, 0.7835, 0.6853], ["O", 0.391, 0.2846, 0.003], ["O", 0.8821, 0.5952, 0.273], ["Al", 0.0128, 0.7771, 0.6002], ["O", 0.0211, 0.1823, 0.5849], ["O", 0.3937, 0.8041, 0.6628], ["O", 0.6869, 0.2775, 0.3323], ["O", 0.0083, 0.1902, 0.07], ["Al", 0.2709, 0.7059, 0.7145]]}, "run_times": ["r²SCAN and HSE06 on the channel's crystal in our DFT code (4 atoms): 11 s on 16 vCPUs (Intel Xeon).", "melt and quench of the insulator on the channel with PET-MAD, 10 runs (302 atoms): 809 to 3,175 s each on 16 vCPUs (AMD EPYC, Intel Xeon).", "r²SCAN relaxation of the stack in our DFT code, 10 runs (392 atoms): 352 to 1,225 s each on 16 vCPUs (AMD EPYC, Intel Xeon).", "melt, quench and vibrations of the glass with PET-MAD, on its energy's gradient, 6 runs (120 atoms): 2,624 to 3,405 s each on 4 vCPUs (AMD EPYC, Intel Xeon).", "r²SCAN relaxation of the glass in our DFT code, 6 runs (120 atoms): 101 to 210 s each on 16 vCPUs (AMD EPYC, Intel Xeon).", "levels of the glass in our DFT code, once with HSE06 and twice with dielectric-dependent PBE0, 6 runs (120 atoms): 159 to 595 s each on 16 vCPUs (AMD EPYC, Intel Xeon)."]}